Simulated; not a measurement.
{"formula": "C8H12CdN6S4", "space_group": "P2_1/c", "property": "spin–orbit splittings at the band edges", "method": {"name": "r²SCAN with spin–orbit coupling", "program": "dft", "known_error": "In our tests on 11 semiconductors with no atom heavier than tellurium, r²SCAN's split-off energies were typically 5% under the measured ones (in Carrier and Wei, arXiv:cond-mat/0403409), while its gaps are usually too narrow, and its spin splittings have had only one test against measurement (Sakano et al., arXiv:1205.3005)."}, "notes": ["The bands, and so the gap, were made self-consistent with spin–orbit coupling, with no atom moved.", "The crystal has an inversion, which with time reversal keeps every level twofold, so no band's spins are split.", "Coordinates of k are in the reciprocal axes of the conventional cell.", "The remaining notes are on the crystal's structure and ground state.", "The gap in r²SCAN+rVV10 is typically 20 to 30% too narrow, by our tests."], "values": {"r²SCAN_gap_without_the_coupling_eV": 4.09, "r²SCAN_gap_with_the_coupling_eV": 4.09, "valence_top_at": "zone-boundary point k = (0.5, 0, 0)", "conduction_bottom_at": "near k = (0.06, 0, −0.33)", "valence_spin_splitting_meV": 0, "valence_spin_splitting_coefficient_α_eV_Å": 0, "conduction_spin_splitting_meV": 0, "conduction_spin_splitting_coefficient_α_eV_Å": 0}, "structure": {"cell": {"a": 6.069, "b": 10.457, "c": 11.751, "beta": 99.11}, "sites": [["Cd", "2a", 0, 0, 0], ["C", "4e", 0.0638, 0.1445, 0.2654], ["C", "4e", 0.4045, 0.0157, 0.6042], ["C", "4e", 0.4547, 0.0988, 0.8866], ["C", "4e", 0.4761, 0.6241, 0.9454], ["N", "4e", 0.0534, 0.1013, 0.3567], ["N", "4e", 0.2773, 0.068, 0.9036], ["N", "4e", 0.3038, 0.5708, 0.0092], ["H", "4e", 0.1883, 0.5183, 0.9519], ["H", "4e", 0.2214, 0.6434, 0.0438], ["H", "4e", 0.2714, 0.0524, 0.6471], ["H", "4e", 0.3936, 0.6856, 0.8769], ["H", "4e", 0.409, 0.1809, 0.4941], ["H", "4e", 0.4823, 0.0414, 0.3346], ["S", "4e", 0.0827, 0.207, 0.14], ["S", "4e", 0.3038, 0.647, 0.643]], "relaxed_in": "r²SCAN+rVV10", "starting_structure": "a measured one from the Crystallography Open Database"}, "ground_state": {"method": "r²SCAN+rVV10", "program": "dft", "energy_above_hull_meV_per_atom": 185, "magnetic_order": "none"}, "notes_on_the_results": {"notes": ["Without the coupling, neither edge is a threefold level that lies clear of the other bands, so no split-off energy is given."]}, "run_times": {"this_property": ["r²SCAN single point, 2 runs (62 atoms): 9 s (16 k-points) and 17 s (54 k-points) on 16 vCPUs (AMD EPYC).", "r²SCAN single point with band energies, 3 runs (62 atoms, 16 k-points): from 14 s (bands at 11 k-points) to 31 s (bands at 51 k-points) on 16 vCPUs (AMD EPYC), summing to 63 s.", "r²SCAN+SOC single point with band energies (62 atoms, 16 k-points, with a search for the band edges over many further k-points): 36 s on 16 vCPUs (AMD EPYC).", "Together these used 33 vCPU-minutes."]}}